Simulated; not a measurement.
{"formula": "Sn2MoO6", "space_group": "P321", "property": "infrared spectrum", "method": {"name": "r²SCAN+U (U = 2.7 eV on Mo), from the harmonic vibrations at Γ and the Born charges, with those charges from Berry phases, and with the electronic permittivity in PBEsol+U (U = 4.38 eV on Mo)", "program": "dft", "known_error": "In our tests of r²SCAN on 200 measured infrared and Raman lines of 41 crystals, half of the frequencies were within 1.6% and nine in ten within 7%, soft ones worst, but no intensity was compared with a measurement; none of those tests was on a magnet."}, "notes": ["By symmetry, the optical modes are 12A1, seen in Raman spectra alone; 14A2, seen in infrared spectra alone; and 26E, seen in both Raman and infrared spectra.", "Only a few kinds of bond are examined in naming a mode's motion, so it may also stretch others.", "The lines are at their harmonic, transverse frequencies, and a negative one is imaginary. Stability away from Γ wasn't calculated. Intensities are areas, averaged over directions and for a mole of the formula as it's written. A relative one has the largest as 100, and is null where symmetry forbids the line. Brackets give the direction of the field that is absorbed. Only the main shares of the kinetic energy are given.", "The values leave out spin–orbit coupling.", "The remaining notes are on the crystal's structure and ground state.", "The gap in r²SCAN+U may be too narrow, but a U on Mo or W can also open a gap in a crystal that is really a metal.", "r²SCAN+U can choose the wrong magnetic order, or give one to a crystal that really has none."], "values": {"infrared_active_lines": 40, "strongest_line_cm-1": null, "as_calculated_for_the_unstable_structure": {"strongest_line_cm-1": 444, "its_intensity_km_per_mol": 2301, "total_intensity_km_per_mol": 8735, "highest_polar_longitudinal_frequency_cm-1": 724, "lines": [{"frequency_cm-1": -326, "symmetry": "E (⊥ c)", "relative_intensity": 18, "raman_active": true, "kinetic_energy": "O 80%", "motion": "stretches Mo–O"}, {"frequency_cm-1": 85, "symmetry": "E (⊥ c)", "relative_intensity": 0, "raman_active": true, "kinetic_energy": "Sn 55%, Mo 29%, O 17%"}, {"frequency_cm-1": 121, "symmetry": "A2 (∥ c)", "relative_intensity": 0, "raman_active": false, "kinetic_energy": "Mo 60%, Sn 32%"}, {"frequency_cm-1": 133, "symmetry": "A2 (∥ c)", "relative_intensity": 0, "raman_active": false, "kinetic_energy": "Sn 88%"}, {"frequency_cm-1": 135, "symmetry": "A1", "relative_intensity": null, "raman_active": true, "kinetic_energy": "Sn 90%"}, {"frequency_cm-1": 144, "symmetry": "E (⊥ c)", "relative_intensity": 2, "raman_active": true, "kinetic_energy": "Sn 63%, Mo 26%"}, {"frequency_cm-1": 146, "symmetry": "E (⊥ c)", "relative_intensity": 0, "raman_active": true, "kinetic_energy": "Sn 77%"}, {"frequency_cm-1": 152, "symmetry": "A1", "relative_intensity": null, "raman_active": true, "kinetic_energy": "Mo 68%, O 31%"}, {"frequency_cm-1": 165, "symmetry": "A2 (∥ c)", "relative_intensity": 6, "raman_active": false, "kinetic_energy": "Mo 40%, Sn 35%, O 25%"}, {"frequency_cm-1": 181, "symmetry": "E (⊥ c)", "relative_intensity": 2, "raman_active": true, "kinetic_energy": "Sn 81%, O 15%"}, {"frequency_cm-1": 198, "symmetry": "A2 (∥ c)", "relative_intensity": 2, "raman_active": false, "kinetic_energy": "O 65%, Sn 32%"}, {"frequency_cm-1": 200, "symmetry": "E (⊥ c)", "relative_intensity": 5, "raman_active": true, "kinetic_energy": "Sn 65%, O 29%"}, {"frequency_cm-1": 229, "symmetry": "E (⊥ c)", "relative_intensity": 0, "raman_active": true, "kinetic_energy": "O 73%, Sn 22%"}, {"frequency_cm-1": 237, "symmetry": "A2 (∥ c)", "relative_intensity": 4, "raman_active": false, "kinetic_energy": "Sn 83%, O 17%"}, {"frequency_cm-1": 240, "symmetry": "A1", "relative_intensity": null, "raman_active": true, "kinetic_energy": "Sn 81%, O 18%"}, {"frequency_cm-1": 247, "symmetry": "E (⊥ c)", "relative_intensity": 0, "raman_active": true, "kinetic_energy": "O 73%, Sn 18%"}, {"frequency_cm-1": 249, "symmetry": "E (⊥ c)", "relative_intensity": 0, "raman_active": true, "kinetic_energy": "Mo 36%, O 33%, Sn 31%"}, {"frequency_cm-1": 260, "symmetry": "E (⊥ c)", "relative_intensity": 20, "raman_active": true, "kinetic_energy": "O 51%, Sn 26%, Mo 23%"}, {"frequency_cm-1": 276, "symmetry": "A2 (∥ c)", "relative_intensity": 17, "raman_active": false, "kinetic_energy": "O 65%, Mo 32%"}, {"frequency_cm-1": 278, "symmetry": "A1", "relative_intensity": null, "raman_active": true, "kinetic_energy": "O 70%, Mo 22%"}, {"frequency_cm-1": 297, "symmetry": "E (⊥ c)", "relative_intensity": 0, "raman_active": true, "kinetic_energy": "O 85%"}, {"frequency_cm-1": 302, "symmetry": "E (⊥ c)", "relative_intensity": 0, "raman_active": true, "kinetic_energy": "O 39%, Sn 31%, Mo 30%"}, {"frequency_cm-1": 303, "symmetry": "A2 (∥ c)", "relative_intensity": 0, "raman_active": false, "kinetic_energy": "Sn 43%, O 36%, Mo 21%"}, {"frequency_cm-1": 313, "symmetry": "E (⊥ c)", "relative_intensity": 3, "raman_active": true, "kinetic_energy": "O 60%, Mo 24%, Sn 16%"}, {"frequency_cm-1": 336, "symmetry": "E (⊥ c)", "relative_intensity": 1, "raman_active": true, "kinetic_energy": "O 85%"}, {"frequency_cm-1": 344, "symmetry": "A1", "relative_intensity": null, "raman_active": true, "kinetic_energy": "O 97%"}, {"frequency_cm-1": 345, "symmetry": "E (⊥ c)", "relative_intensity": 26, "raman_active": true, "kinetic_energy": "O 94%"}, {"frequency_cm-1": 358, "symmetry": "E (⊥ c)", "relative_intensity": 2, "raman_active": true, "kinetic_energy": "O 87%"}, {"frequency_cm-1": 360, "symmetry": "A2 (∥ c)", "relative_intensity": 0, "raman_active": false, "kinetic_energy": "O 92%"}, {"frequency_cm-1": 378, "symmetry": "E (⊥ c)", "relative_intensity": 35, "raman_active": true, "kinetic_energy": "O 92%"}, {"frequency_cm-1": 416, "symmetry": "A1", "relative_intensity": null, "raman_active": true, "kinetic_energy": "O 97%"}, {"frequency_cm-1": 431, "symmetry": "A2 (∥ c)", "relative_intensity": 0, "raman_active": false, "kinetic_energy": "O 95%", "motion": "stretches Sn–O"}, {"frequency_cm-1": 444, "symmetry": "E (⊥ c)", "relative_intensity": 100, "raman_active": true, "kinetic_energy": "O 85%", "motion": "stretches Mo–O and Sn–O"}, {"frequency_cm-1": 457, "symmetry": "A1", "relative_intensity": null, "raman_active": true, "kinetic_energy": "O 97%", "motion": "stretches Sn–O"}, {"frequency_cm-1": 493, "symmetry": "A2 (∥ c)", "relative_intensity": 0, "raman_active": false, "kinetic_energy": "O 93%", "motion": "stretches Sn–O"}, {"frequency_cm-1": 505, "symmetry": "E (⊥ c)", "relative_intensity": 13, "raman_active": true, "kinetic_energy": "O 92%", "motion": "stretches Sn–O"}, {"frequency_cm-1": 529, "symmetry": "A2 (∥ c)", "relative_intensity": 14, "raman_active": false, "kinetic_energy": "O 91%", "motion": "stretches Sn–O and Mo–O"}, {"frequency_cm-1": 531, "symmetry": "A1", "relative_intensity": null, "raman_active": true, "kinetic_energy": "O 93%", "motion": "stretches Sn–O and Mo–O"}, {"frequency_cm-1": 538, "symmetry": "E (⊥ c)", "relative_intensity": 15, "raman_active": true, "kinetic_energy": "O 94%", "motion": "stretches Sn–O"}, {"frequency_cm-1": 544, "symmetry": "E (⊥ c)", "relative_intensity": 24, "raman_active": true, "kinetic_energy": "O 97%", "motion": "stretches Sn–O"}, {"frequency_cm-1": 565, "symmetry": "A2 (∥ c)", "relative_intensity": 38, "raman_active": false, "kinetic_energy": "O 90%", "motion": "stretches Sn–O"}, {"frequency_cm-1": 567, "symmetry": "A1", "relative_intensity": null, "raman_active": true, "kinetic_energy": "O 95%", "motion": "stretches Sn–O"}, {"frequency_cm-1": 581, "symmetry": "E (⊥ c)", "relative_intensity": 0, "raman_active": true, "kinetic_energy": "O 97%", "motion": "stretches Sn–O"}, {"frequency_cm-1": 584, "symmetry": "A2 (∥ c)", "relative_intensity": 22, "raman_active": false, "kinetic_energy": "O 93%", "motion": "stretches Sn–O"}, {"frequency_cm-1": 594, "symmetry": "E (⊥ c)", "relative_intensity": 0, "raman_active": true, "kinetic_energy": "O 95%", "motion": "stretches Sn–O"}, {"frequency_cm-1": 604, "symmetry": "A1", "relative_intensity": null, "raman_active": true, "kinetic_energy": "O 97%", "motion": "stretches Sn–O"}, {"frequency_cm-1": 622, "symmetry": "E (⊥ c)", "relative_intensity": 0, "raman_active": true, "kinetic_energy": "O 93%", "motion": "stretches Sn–O"}, {"frequency_cm-1": 672, "symmetry": "E (⊥ c)", "relative_intensity": 0, "raman_active": true, "kinetic_energy": "O 93%", "motion": "stretches Sn–O"}, {"frequency_cm-1": 685, "symmetry": "E (⊥ c)", "relative_intensity": 4, "raman_active": true, "kinetic_energy": "O 92%", "motion": "stretches Sn–O"}, {"frequency_cm-1": 694, "symmetry": "A1", "relative_intensity": null, "raman_active": true, "kinetic_energy": "O 99%", "motion": "stretches Sn–O and Mo–O"}, {"frequency_cm-1": 698, "symmetry": "A2 (∥ c)", "relative_intensity": 0, "raman_active": false, "kinetic_energy": "O 97%", "motion": "stretches Mo–O and Sn–O"}, {"frequency_cm-1": 741, "symmetry": "A1", "relative_intensity": null, "raman_active": true, "kinetic_energy": "O 98%", "motion": "stretches Sn–O and Mo–O"}]}}, "structure": {"cell": {"a": 8.951, "c": 4.589}, "sites": [["Sn", "3e", 0.3575, 0, 0], ["Sn", "3f", 0.6921, 0, 0.5], ["Mo", "1a", 0, 0, 0], ["Mo", "2d", "1/3", "2/3", 0.496], ["O", "6g", 0.0998, 0.2216, 0.2317], ["O", "6g", 0.1127, 0.5729, 0.2588], ["O", "6g", 0.2173, 0.4452, 0.7332]], "relaxed_in": "r²SCAN+U (U = 2.7 eV on Mo)", "starting_structure": "a calculated one from the Alexandria database"}, "ground_state": {"method": "r²SCAN+U", "program": "dft", "energy_above_hull_meV_per_atom": 88, "magnetic_order": "antiferromagnetic"}, "notes_on_the_results": {"notes": ["HSE06 gave no electronic permittivity. In HSE06 this magnet came out with no gap, or almost none. Its states weren't searched in that functional, so that needn't be the lowest. So PBEsol stood in for HSE06, with a U of 4.38 eV on Mo. In our tests PBEsol+U's value was 8 to 34% above HSE06's in seven magnets, and 81% in one with a narrow gap, so it doesn't compare well with another crystal's in HSE06.", "No line or strength counts as a value, since the structure is unstable.", "The Born charges, as means over directions and each element's atoms, are 4.50 for Sn, 5.04 for Mo and −2.34 for O. A line's dipole needn't follow from the mean Born charges, since their principal values run from −3.51 to −1.21 for O.", "An imaginary frequency means that in r²SCAN+U the crystal would distort along that vibration. Moving the atoms along the vibration at 326i cm⁻¹ would lower the space group to C2, or further, depending on how its components are combined.", "The remaining notes are on the crystal's structure and ground state.", "Another structure of this formula, one from Alexandria in space group P4_2/mnm, lies 71 meV per atom below the crystal."]}, "run_times": {"this_property": ["r²SCAN+U finite-difference Γ-point phonons with their ground state (54 atoms, 3×3×3 k-mesh, spin-polarised): 31 min on 16 vCPUs (AMD EPYC).", "r²SCAN+U single point with Berry-phase polarisation, 28 runs (54 atoms, 4×4×4 k-mesh, spin-polarised): 27 s to 4.6 min each on 16 vCPUs, summing to 80 min.", "HSE06 single point (54 atoms, 9 k-points, spin-polarised): 14 min on 16 vCPUs (Intel Xeon).", "PBEsol+U single point, 2 runs (54 atoms, 18 k-points, spin-polarised): 31 to 34 s each on 4 vCPUs (AMD EPYC).", "PBEsol+U single point (54 atoms, 72 k-points, spin-polarised): 21 s on 16 vCPUs (AMD EPYC).", "PBEsol+U search for the lowest filling of the orbitals (54 atoms, 9 k-points, spin-polarised, light settings): 1.7 min on 16 vCPUs (AMD EPYC).", "PBEsol+U single point with band energies, 2 runs (54 atoms, 72 k-points, spin-polarised): 41 s (bands at 24 k-points) and 70 s (bands at 39 k-points) on 16 vCPUs (AMD EPYC).", "PBEsol+U DFPT permittivity and Born charges with their ground state (54 atoms, 48 k-points, 128-point k-mesh for the field's response in a reduced basis, spin-polarised): 29 min on 32 vCPUs (Intel Xeon).", "Together these used 50 vCPU-hours."]}}